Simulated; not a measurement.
{"title": "On CuCl₂(001), one Cu atom takes 1 hfac in exchange for the surface's halide", "sort": "ligand exchange", "process": "A model of a step in thermal atomic layer etching. Materials and reagents are varied systematically, so this pair needn't be a known or workable etch.", "surface": "CuCl₂(001). The reacting atom is one of the top Cu atoms, chosen for its low coordination. It starts with 4 Cl as neighbours, of which no Cl is terminal.", "notation": "Each energy is that of its equation's right side less the left, so it's negative where energy is released. What isn't in square brackets is a gas. hfac is hexafluoroacetylacetonate.", "series": [{"series": "On chlorides, heavier halides and chlorinated surfaces, a metal atom takes 1 hfac in exchange for the surface's halide", "what_changes": "the surface", "here": "CuCl₂(001)"}, {"series": "On CuCl₂(001), one Cu atom takes 1 of an anionic ligand in exchange for the surface's halide", "what_changes": "the ligand", "here": "hfac"}, {"series": "On CuCl₂(001), one Cu atom takes one hfac after another", "what_changes": "their number", "here": 1}], "method": {"slab": "The slab was cut from the crystal, at r²SCAN+rVV10's lattice, as a stoichiometric and nonpolar one whose ending the learned potential PET-MAD chose. Both its sides were relaxed in r²SCAN+rVV10 before its lowest atoms were held. Its ions start in high spin, all parallel. The searches for lower electronic states keep that order, and no Hubbard U is used. For this record DFT relaxed all but the 30 held atoms of the slab's 90 (Cu₃₀Cl₆₀), in a periodic cell of 13.04 by 13.04 Å at 101° (1.67 nm²) that is 27.5 Å high.", "dft": "Plane-wave PAW DFT in our DFT code, with a cutoff of 570 eV (around which the plane waves fade out), the Γ point alone, Gaussian smearing of 0.02 eV and a dipole correction. Each gas is one molecule in a box, at the same cutoff. Structures were converged on r²SCAN+rVV10's own forces, to 0.03 eV/Å unless a doubt says otherwise, by our optimiser, in which a learned potential only chooses the next point. Each energy is then a single point with a search for lower electronic states, magnetic ones included. The values in HSE06-D3(BJ), rev-vdW-DF2 and RPBE are such single points on r²SCAN+rVV10's structures, and not those methods' own minima or saddles. RPBE has no dispersion term, so can put a state that dispersion binds, as it does a large adsorbed molecule, far too high.", "search": "Each changed surface was searched with the potential PET-MAD-S 1.6, learned from r²SCAN without spin, with D3(BJ) added, in 144 to 480 relaxations from random starts, short hot dynamics, ligands placed anew and hops of anions. The lowest forms were then annealed and ranked again by a second learned potential, for further starts. Only forms in which every ligand is whole and bonded to the reacting atom, and no other metal atom has moved by over 1.6 Å, were counted. Those counts include a deeper search, from new starts and with more moves of anions, for the surface without its Cu atom and 2 Cl. The vacancy was also searched without the limit on moves, which gained 0.1 eV at most. Molecules' shapes and spins were searched with the learned potential OrbMol-v2. DFT relaxed the lowest one or few of each, and its own lowest is given. A lower form may exist.", "crystal": "The bulk crystal is CuCl₂ in the space group C2/m, relaxed in r²SCAN+rVV10, with a 7×7×4 mesh of k-points. It starts as a ferromagnet, and its largest moment in μB ends at 0.7 in HSE06-D3(BJ), 0.5 in RPBE, 0.5 in rev-vdW-DF2 and 0.6 in r²SCAN+rVV10."}, "known_errors": ["This sort missed our check against the temperatures at which chlorosilanes and TiCl₄ begin to etch fluoride powders, which tests only an order. Over 17 cases, the energy of an atom's whole removal from one flat face in r²SCAN+rVV10 put 28 of 38 like pairs (74%) in the measured order, where the mark was 75% and chance gives 50%. Those cases rest on seven slabs, and no other ligand or sort of surface was tested.", "A search with twice the effort and another seed led DFT to a form of one of the changed surfaces over 0.1 eV lower in 11 of 46 repeated cases (by up to 1.33 eV). Those repeats were made without any deeper search. On halides, slabs with 1.5 to 2.1 times the atoms changed 12 cases' energies by 0.076 eV on average (2.1% of their mean size), and by at most 0.22. VASP, on the same structures and where it found the same total moments, changed 26 cases' energies by 0.035 eV on average (1.3% of their mean size), and by at most 0.18. A finer k-mesh changed 24 cases' energies by 0.007 eV on average (0.2% of their mean size), and by at most 0.08.", "With two or more ligands on the atom, one search alone can miss a far lower form. ", "Molecules and crystals passed our check of the changes between like cases, against measured or tabulated enthalpies, which include the vibrations that these energies lack. r²SCAN+rVV10's mean errors, with their shares of the enthalpies' mean size, were 0.17 eV (5%) for 19 sublimations of halides, 0.10 eV (9%) for 13 gaseous dimers and adducts, 0.31 eV (33%) for 9 gas reactions that each exchange two to four F for Cl (half of it from InF₃ alone) and 0.33 eV (35%) for 4 reactions that form gaseous acetylacetonates. In the first two groups its values mostly lie above the enthalpies. On r²SCAN+rVV10's structures the four shares were 4, 8, 50 and 52% in HSE06-D3(BJ); 11, 10, 39 and 46% in rev-vdW-DF2; 43, 42, 41 and 53% in RPBE; 4, 5, 35 and 24% in ωB97M-V.", "Energies are electronic ones, extrapolated to no smearing, with no zero-point, thermal or entropy terms and no spin–orbit coupling. They hold for this slab and coverage, and the slab's size wasn't varied for this case.", "These are differences between minima. No barrier was calculated, nor any decomposition of the ligands, and each gas is the one written molecule, though some would condense or form larger ones."], "values": [{"quantity": "energy to take up the last ligand from its acid", "definition": "[the starting surface] + Hhfac → [the surface with 1 hfac on its Cu atom and 1 Cl fewer] + HCl", "eV": {"r²SCAN+rVV10": 1.43, "HSE06-D3(BJ)": 1.65, "rev-vdW-DF2": 1.35, "RPBE": 1.48}, "agreement": "The 3 methods with dispersion agree on the sign, and span 0.30 eV, or 21% of r²SCAN+rVV10's value. RPBE, without dispersion, has the same sign as r²SCAN+rVV10."}, {"quantity": "energy for the atom to leave with its ligands", "definition": "[the surface with 1 hfac on its Cu atom and 1 Cl fewer] → [the surface without its Cu atom and 2 Cl] + CuCl(hfac)", "eV": {"r²SCAN+rVV10": 1.74, "HSE06-D3(BJ)": 1.71, "rev-vdW-DF2": 1.27, "RPBE": -0.26}, "agreement": "The 3 methods with dispersion agree on the sign, and span 0.47 eV, or 27% of r²SCAN+rVV10's value. RPBE, without dispersion, has the opposite sign to r²SCAN+rVV10."}, {"quantity": "energy for the atom to leave as its plain halide", "definition": "[the starting surface] → [the surface without its Cu atom and 2 Cl] + CuCl₂", "eV": {"r²SCAN+rVV10": 3.57, "HSE06-D3(BJ)": 3.71, "rev-vdW-DF2": 2.79, "RPBE": 1.26}, "agreement": "The 3 methods with dispersion agree on the sign, and span 0.92 eV, or 26% of r²SCAN+rVV10's value. RPBE, without dispersion, has the same sign as r²SCAN+rVV10."}, {"quantity": "energy of the whole removal from this site", "definition": "[the starting surface] + Hhfac → [the surface without its Cu atom and 2 Cl] + CuCl(hfac) + HCl", "eV": {"r²SCAN+rVV10": 3.17, "HSE06-D3(BJ)": 3.36, "rev-vdW-DF2": 2.61, "RPBE": 1.21}, "agreement": "The 3 methods with dispersion agree on the sign, and span 0.75 eV, or 24% of r²SCAN+rVV10's value. RPBE, without dispersion, has the same sign as r²SCAN+rVV10."}, {"quantity": "energy of the whole removal from the bulk crystal", "definition": "[one Cu atom's share of the bulk crystal] + Hhfac → CuCl(hfac) + HCl", "eV": {"r²SCAN+rVV10": 1.62, "HSE06-D3(BJ)": 1.76, "rev-vdW-DF2": 1.39, "RPBE": 0.49}, "agreement": "The 3 methods with dispersion agree on the sign, and span 0.37 eV, or 23% of r²SCAN+rVV10's value. RPBE, without dispersion, has the same sign as r²SCAN+rVV10."}], "notes": ["In 4 of the slabs the program warned of a lower magnetic state than the order that is kept.", "In RPBE and rev-vdW-DF2 a slab has next to no gap where r²SCAN+rVV10 gives it one, so those values are less sure.", "HSE06-D3(BJ)'s values are less sure, since the program warned of the surface without its Cu atom and 2 Cl (lower energy magnetic state).", "rev-vdW-DF2's values are less sure, since the program warned of the starting surface, the surface with 1 hfac on its Cu atom and 1 Cl fewer, the surface without its Cu atom and 2 Cl and CuCl₂ (lower energy magnetic state, fractionally occupied shell).", "RPBE's values are less sure, since the program warned of the starting surface, the surface with 1 hfac on its Cu atom and 1 Cl fewer, the surface without its Cu atom and 2 Cl and CuCl₂ (lower energy magnetic state, changed orbitals)."], "states": {"about": "All of these are r²SCAN+rVV10's, unless a key names another method. An atom's number is its place in the cell, and a bonded neighbour is any atom within about 1.3 times the sum of the covalent radii. Atoms' moments are Hirshfeld's. A slab's gap and edges are those of the whole thin slab at its k-points, surface states and underside included, so they aren't the material's own. Where a molecule has no bound empty level, its LUMO is a state of its box. The dipole is the whole cell's, and is positive where its positive end is on top. Numbers differ from state to state. Positions are those of the reacting atom, its ligands and their bonded neighbours, or of the atoms around a vacancy, with the vacuum along +z.", "each": [{"state": "the starting surface", "formula": "Cu₃₀Cl₆₀", "bonded_neighbours_Å": {"Cu22": "Cl46 2.28, Cl54 2.28, Cl73 2.28, Cl81 2.28"}, "bonds_that_tie_it_to_the_surface_Å": {"Cu22": [2.28, 2.28, 2.28, 2.28]}, "bader_charges_e": {"Cu22": 1.01}, "moments_muB": {"cell": 30.0, "Cu22": 0.58, "sizes on the other Cu": "0.58 to 0.58"}, "gap_eV": {"r²SCAN+rVV10": 0.87, "HSE06-D3(BJ)": 2.53}, "band_edges_from_the_vacuum_eV": {"r²SCAN+rVV10": {"highest_filled": -7.12, "lowest_empty": -6.25}, "HSE06-D3(BJ)": {"highest_filled": -7.99, "lowest_empty": -5.46}}, "dipole_e_Å": 0.0, "positions_Å": "Cu22 5.84 7.99 13.11; Cl46 7.50 8.77 11.75; Cl54 5.40 6.21 11.75; Cl73 6.27 9.77 14.47; Cl81 4.18 7.21 14.47"}, {"state": "the surface with 1 hfac on its Cu atom and 1 Cl fewer", "formula": "Cu₃₀C₅HO₂Cl₅₉F₆", "other_starts_relaxed_by_dft_lie_higher_by_eV": [0.0, 0.0, 0.17, 0.58], "bonded_neighbours_Å": {"Cu22": "O90 1.91, O102 2.05, Cl80 2.24, Cl72 2.30, Cl54 2.59"}, "bonds_that_tie_it_to_the_surface_Å": {"Cu22": [2.24, 2.3, 2.59]}, "ligands'_bonds_to_metal_atoms_Å": ["hfac: O90–Cu22 1.91, O102–Cu22 2.05, O102–Cu25 2.18"], "rise_from_its_starting_place_Å": 1.76, "bader_charges_e": {"Cu22": 1.12, "O90": -1.14, "O102": -1.19, "sum over the ligands": -0.61}, "moments_muB": {"cell": 30.0, "Cu22": 0.62, "sizes on the other Cu": "0.57 to 0.60"}, "gap_eV": {"r²SCAN+rVV10": 0.36, "HSE06-D3(BJ)": 2.01}, "band_edges_from_the_vacuum_eV": {"r²SCAN+rVV10": {"highest_filled": -6.55, "lowest_empty": -6.18}, "HSE06-D3(BJ)": {"highest_filled": -7.39, "lowest_empty": -5.38}}, "dipole_e_Å": 0.54, "positions_Å": "Cu22 5.84 7.59 14.87; Cu25 3.84 5.22 14.00; Cl54 7.99 6.19 14.62; Cl72 6.10 9.80 14.28; Cl80 5.05 6.76 12.94; O90 6.63 8.13 16.52; C91 6.46 7.56 17.62; C92 7.31 8.10 18.79; F93 8.23 8.95 18.36; F94 7.92 7.09 19.43; F95 6.51 8.73 19.66; C96 5.58 6.51 17.93; C97 4.70 5.95 17.02; C98 3.72 4.91 17.58; F99 3.99 4.60 18.85; F100 2.48 5.41 17.53; F101 3.76 3.78 16.87; O102 4.59 6.24 15.77; H103 5.56 6.16 18.94"}, {"state": "Hhfac", "formula": "C₅H₂O₂F₆", "bonded_neighbours_Å": {"H1": "O14 1.01"}, "bader_charges_e": {"H1": 0.65, "O14": -1.16}}, {"state": "HCl", "formula": "HCl", "bonded_neighbours_Å": {"H1": "Cl2 1.28"}, "bader_charges_e": {"H1": 0.29, "Cl2": -0.29}}, {"state": "the surface without its Cu atom and 2 Cl", "formula": "Cu₂₉Cl₅₈", "other_starts_relaxed_by_dft_lie_higher_by_eV": [0.18, 0.59], "bonded_neighbours_Å": {"Cl53": "Cu24 2.13, Cu10 2.65", "Cl45": "Cu18 2.13, Cu6 2.65", "Cu24": "Cl53 2.13, Cl84 2.23, Cl61 2.26, Cl81 2.55", "Cu18": "Cl45 2.13, Cl69 2.23, Cl39 2.26, Cl70 2.55", "Cu10": "Cl54 2.27, Cl51 2.28, Cl62 2.29, Cl59 2.32, Cl53 2.65", "Cu6": "Cl54 2.27, Cl51 2.28, Cl46 2.29, Cl43 2.32, Cl45 2.65"}, "moments_muB": {"cell": 29.0, "sizes on the other Cu": "0.57 to 0.59"}, "gap_eV": {"r²SCAN+rVV10": 0.5, "HSE06-D3(BJ)": 2.05}, "dipole_e_Å": 0.07, "positions_Å": "Cu6 9.26 7.32 13.03; Cu10 7.19 4.78 13.03; Cu18 7.91 10.75 12.78; Cu24 3.55 5.42 12.78; Cl45 7.45 8.87 11.88; Cl53 5.30 6.25 11.88"}, {"state": "CuCl(hfac)", "formula": "CuC₅HO₂ClF₆", "bonded_neighbours_Å": {"Cu1": "O3 1.87, O15 1.87, Cl2 2.06"}, "bader_charges_e": {"Cu1": 1.08, "Cl2": -0.52, "O3": -1.14, "O15": -1.14}, "moments_muB": {"molecule": 1.0, "Cu1": 0.58, "Cl2": 0.19}, "homo_lumo_gap_eV": {"r²SCAN+rVV10": 1.38, "HSE06-D3(BJ)": 3.11}, "positions_Å": "Cu1 9.32 10.94 10.55; Cl2 9.54 12.85 11.29; O3 8.32 9.48 11.15; C4 8.29 8.35 10.58; C5 7.39 7.34 11.30; F6 7.83 7.15 12.55; F7 6.14 7.81 11.36; F8 7.36 6.15 10.68; C9 8.96 7.97 9.43; C10 9.79 8.86 8.76; C11 10.53 8.40 7.49; F12 10.23 9.20 6.47; F13 10.22 7.15 7.15; F14 11.85 8.46 7.70; O15 10.04 10.06 9.06; H16 8.85 6.96 9.05"}, {"state": "CuCl₂", "formula": "CuCl₂", "bonded_neighbours_Å": {"Cu1": "Cl2 2.03, Cl3 2.03"}, "bader_charges_e": {"Cu1": 0.87, "Cl3": -0.43}, "moments_muB": {"molecule": 1.0, "Cu1": 0.49, "Cl2": 0.26, "Cl3": 0.26}}]}, "run_times": ["r²SCAN+rVV10 relaxation in our DFT code, with the learned potential PET-MAD choosing the steps, 13 runs (87 to 103 atoms): 189 to 722 s each on 16 vCPUs (AMD EPYC, Intel Xeon).", "r²SCAN+rVV10 single point in our DFT code, with a search for lower electronic states, 13 runs (87 to 103 atoms): 120 to 589 s each on 16 vCPUs (AMD EPYC, Intel Xeon).", "search for low forms with the learned potential PET-MAD and D3(BJ), 5 runs (87 to 103 atoms): 1,309 to 1,837 s each on 16 vCPUs (AMD EPYC).", "search for low forms with the learned potential PET-MAD and D3(BJ) (90 atoms): 885 s on 32 vCPUs (Intel Xeon).", "rev-vdW-DF2 single point in our DFT code, with a search for lower electronic states, 4 runs (87 to 103 atoms): 92 to 431 s each on 16 vCPUs (AMD EPYC, Intel Xeon).", "RPBE single point in our DFT code, with a search for lower electronic states, 4 runs (87 to 103 atoms): 75 to 155 s each on 16 vCPUs (AMD EPYC).", "HSE06-D3(BJ) single point in our DFT code, with a search for lower electronic states, 4 runs (87 to 103 atoms): 19 to 24 s each on one H200.", "anneals by molecular dynamics, and relaxations with a learned potential, and not DFT, 3 runs (87 to 103 atoms): 73 to 136 s each on one shared H100.", "search for a molecule's low forms with the learned potential OrbMol-v2, 4 runs (2 to 16 atoms): 9 to 103 s each on 8 vCPUs (AMD EPYC).", "r²SCAN+rVV10 relaxation of a molecule in our DFT code, with the learned potential OrbMol-v2 choosing the steps, 4 runs (2 to 16 atoms): 13 to 252 s each on 16 vCPUs (AMD EPYC).", "r²SCAN+rVV10 single point of a molecule in our DFT code, with a search for lower electronic states, 2 runs (15 to 16 atoms): 29 to 138 s each on 16 vCPUs (AMD EPYC).", "rev-vdW-DF2 single point of a molecule in our DFT code, with a search for lower electronic states, 2 runs (15 to 16 atoms): 20 to 92 s each on 16 vCPUs (AMD EPYC).", "RPBE single point of a molecule in our DFT code, with a search for lower electronic states, 2 runs (15 to 16 atoms): 13 to 53 s each on 16 vCPUs (AMD EPYC).", "HSE06-D3(BJ) single point of a molecule in our DFT code, with a search for lower electronic states, 3 runs (3 to 16 atoms): 16 to 19 s each on one H200.", "ωB97M-V single point of a molecule in our DFT code, with a search for lower electronic states, 3 runs (3 to 16 atoms): 19 to 26 s each on one H200.", "r²SCAN+rVV10 single point of a molecule in our DFT code, with a search for lower electronic states, 2 runs (2 to 3 atoms): 37 to 78 s each on 8 vCPUs (AMD EPYC).", "rev-vdW-DF2 single point of a molecule in our DFT code, with a search for lower electronic states, 2 runs (2 to 3 atoms): 21 to 66 s each on 8 vCPUs (AMD EPYC).", "RPBE single point of a molecule in our DFT code, with a search for lower electronic states, 2 runs (2 to 3 atoms): 9 to 74 s each on 8 vCPUs (AMD EPYC).", "HSE06-D3(BJ) single point of a molecule in our DFT code, with a search for lower electronic states (2 atoms): 17 s on 8 vCPUs (AMD EPYC).", "ωB97M-V single point of a molecule in our DFT code, with a search for lower electronic states (2 atoms): 60 s on 8 vCPUs (AMD EPYC).", "r²SCAN+rVV10 single point of the bulk crystal in our DFT code, with a search for lower electronic states (3 atoms): 8 s on 16 vCPUs (AMD EPYC).", "rev-vdW-DF2 single point of the bulk crystal in our DFT code, with a search for lower electronic states (3 atoms): 7 s on 16 vCPUs (AMD EPYC).", "RPBE single point of the bulk crystal in our DFT code, with a search for lower electronic states (3 atoms): 7 s on 16 vCPUs (AMD EPYC).", "HSE06-D3(BJ) single point of the bulk crystal in our DFT code, with a search for lower electronic states (3 atoms): 12 s on one H100."]}